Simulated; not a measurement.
{"formula": "LiCe2HO3", "space_group": "Immm", "property": "a calculation that gave no result", "of": {"calculation": "the phonons' Boltzmann equation", "settings": {"functional": "r2SCAN", "temperature": 300, "grain": 100}}, "method": {"name": "the phonons' Boltzmann equation, for the crystal as relaxed in r²SCAN", "program": "dft"}, "notes": ["The remaining notes are on the crystal's structure and ground state.", "r²SCAN leaves the 4f electron of trivalent Ce at the Fermi level, which can make an insulator a metal. A partly filled 4f shell has several states in r²SCAN, and a calculation can end in one that is up to 0.1 eV per atom above the lowest.", "Beside the open 4f shell of trivalent Ce, Eu or Yb, the gap in r²SCAN usually opens at the 4f levels, and was 4 to 8 times too narrow in our tests on five oxides.", "r²SCAN can choose the wrong magnetic order, or give one to a crystal that really has none."], "caution": "Some of these results are doubtful; see the notes after them.", "structure": {"cell": {"a": 3.505, "b": 3.734, "c": 12.737}, "sites": [["Li", "2a", 0, 0, 0], ["Ce", "4i", 0, 0, 0.363], ["O", "2d", 0.5, 0, 0.5], ["O", "4i", 0, 0, 0.1771], ["H", "2b", 0, 0.5, 0.5]], "relaxed_in": "r²SCAN", "starting_structure": "a calculated one from the Materials Project"}, "ground_state": {"method": "r²SCAN", "program": "dft", "energy_above_hull_meV_per_atom": 1, "magnetic_order": "ferromagnetic", "kind_of_order_is_decided_in_this_method": false}, "notes_on_the_results": {"notes": ["The conductivity isn't settled, since the fitted force constants miss the cubic forces by 40.9%, where the limit is 25%. That is a failure of the fit, which in a magnet or a metal can come of the electrons changing their state as the atoms move.", "The remaining notes are on the crystal's structure and ground state.", "The magnetic order is undecided, since the lowest states are too close to rank with confidence.", "A distortion to a lower symmetry shifts atoms by up to 0.06 Å, which is averaged out in the structure that is given."]}, "run_times": {"this_calculation": ["Drawing of randomly displaced supercells: 2 s on 4 vCPUs (AMD EPYC).", "r²SCAN single point, 40 runs (spin-polarised): from 3.1 min (84 atoms, 18 k-points) to 40 min (140 atoms, 18 k-points) on 16 vCPUs (AMD EPYC), summing to 10 h.", "r²SCAN single point, 2 runs (140 atoms, 50 k-points, spin-polarised): 33 to 37 min each on 32 vCPUs (AMD EPYC).", "phono3py, harmonic phonons, after a fit of force constants to given forces (7 atoms, 1,950 q-points): 25 s on 16 vCPUs (Intel Xeon).", "Together these used 198 vCPU-hours."]}}